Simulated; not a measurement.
{"formula": "NdNi2In", "space_group": "Pmma", "property": "orbital make-up of the electronic states", "method": {"name": "r²SCAN, with Löwdin's projections of the states", "program": "our DFT code", "known_error": "In our tests on 61 crystals, our DFT code and VASP agreed within 0.05 eV on a centre and 1 point on a share nine times in ten, but another choice of orbitals often changes a share by 10 to 60% of itself, and typically moves a centre by 0.1 eV, or by 0.3 for an early metal's d and 0.7 for a metal's p."}, "notes": ["Our DFT code projects the states on free atoms' orbitals, made orthogonal by Löwdin's method, and our own script averages over energy, so counts and shares are approximate.", "A shell's centre is the mean energy of the middle 80% of its filled states, over all its element's atoms, and its marks are the means around their 10% and 90% points. Its count includes its share of the bonds, so a formally empty shell has one too.", "Energies are from the Fermi level, and states are counted down to −12 eV, or −17 for Nd 5d, In 5s and In 5p. A shell may have gaps between its marks, so its centre is a mean and needn't be a level. Weight in a distant band can pull a mark far out, and the centre too.", "Densities of states are of both spins, and are converged to about 5%, except beside narrow peaks and in dips. Those at the Fermi level are averaged over about 0.1 eV, so beside a steep edge they take in its tail.", "The rest of the states lies in shells that aren't named, such as most elements' outer s, or in no orbital, as between the atoms. Most metals' empty p shells aren't projected on, so their neighbours' counts and shares take in part of that weight.", "The d shell of Nd is wide enough to take in part of the neighbours' states, so its weight in the filled states and at the Fermi level can be too high.", "These states are calculated without spin–orbit coupling, which would split In 5p.", "The remaining notes are on the crystal's structure and ground state.", "Nd is calculated as trivalent, with its 4f electrons held in the core, so their moment and levels are left out. Its PAW file is pslibrary's, regenerated with an added f projector that was set by agreement with VASP."], "values": {"filled_shells": {"Nd 5d": {"electrons_per_atom": 2.4, "centre_eV": -2.43, "lower_mark_eV": -5.4, "upper_mark_eV": -0.5}, "Ni 3d": {"electrons_per_atom": 8.9, "centre_eV": -1.79, "lower_mark_eV": -3.1, "upper_mark_eV": -0.7}, "In 5s": {"electrons_per_atom": 1.2, "centre_eV": -6.01, "lower_mark_eV": -7.6, "upper_mark_eV": -2.5}, "In 5p": {"electrons_per_atom": 2.2, "centre_eV": -2.51, "lower_mark_eV": -5.4, "upper_mark_eV": -0.6}}, "states_at_the_fermi_level_per_eV_per_atom": 0.55, "mean_states_per_eV_per_atom_in_ranges_from_the_fermi_level": {"−1.5 to 0 eV": 1.46, "−0.3 to 0 eV": 0.68, "0 to 0.3 eV": 0.62, "0 to 1.5 eV": 0.61}, "shares_at_the_fermi_level_percent": {"Ni 3d": 45, "Nd 5d": 26, "In 5p": 15, "In 5s": 2, "the rest": 12}, "states_at_the_fermi_level_per_eV_per_atom_of_its_element": {"Nd 5d": 0.57, "Ni 3d": 0.5, "In 5s": 0.037, "In 5p": 0.33}}, "structure": {"cell": {"a": 5.172, "b": 4.051, "c": 7.104}, "sites": [["Nd", "2e", 0.25, 0, 0.2748], ["Ni", "2b", 0, 0.5, 0], ["Ni", "2e", 0.25, 0, 0.895], ["In", "2f", 0.25, 0.5, 0.6603]], "relaxed_in": "r²SCAN", "starting_structure": "a calculated one from the Materials Project"}, "ground_state": {"method": "r²SCAN", "program": "our DFT code", "energy_above_hull_meV_per_atom": 0, "magnetic_order_without_4f_moments": "none"}, "notes_on_the_results": {"notes": ["Within 1.5 eV of the Fermi level the density of states, per eV and atom and averaged over about 0.1 eV, is highest (2.73) at −1.00 eV. It stays above half of that from −1.43 to −0.73 eV. Within 1.5 eV of the Fermi level it is lowest (0.48) at +0.60 eV."]}, "run_times": {"this_property": ["Our DFT code, r²SCAN single point with density of states (8 atoms, 315 k-points, 2,080-point k-mesh for the density of states): 27 s on 16 vCPUs (AMD EPYC)."]}}